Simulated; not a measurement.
{"formula": "Rb2MgPu3O12", "space_group": "P-1", "property": "magnetic ground state among collinear orders", "method": {"name": "r²SCAN+U (U = 1 eV on Pu)", "program": "dft", "known_error": "Our tests don't give its error for the magnetic order of a compound of Np or Pu, and it can choose the wrong order, or give one to a crystal that really has none."}, "notes": ["The moments are spins alone, and a site's is that within a sphere whose radius is about 0.4 of its atom's shortest bond.", "A label such as Pu3 counts that element's sites, in the structure's order.", "The values with spin–orbit coupling rest on a further run, with no atom moved and the spins started along c. All the others leave it out. A small change in an actinide's spin doesn't show that the coupling matters little.", "The moments on plutonium are the spins alone, without the orbital moment, which opposes the spin and is usually as large or larger. The real moments on plutonium, and their order, may be quite different, or they may vanish.", "With spin–orbit coupling a gap in r²SCAN+U is usually too narrow, so it needn't be nearer the real one than the gap without.", "With a U, an order of the f orbitals can distort a crystal far more than it really does."], "caution": "Some of these results are doubtful; see the notes after them.", "values": {"magnetic_order": "ferrimagnetic", "kind_of_order_is_decided_in_this_method": false, "net_moment_μB_per_formula_unit": 2.0, "magnetisation_T": 0.076, "site_moments_μB": {"Pu3": 1.76, "Pu2": 1.16, "Pu1": -1.01, "O1": 0.04, "O5": -0.1, "O3": -0.06, "O6": -0.11, "O2": -0.06, "O4": 0.05}, "with_spin_orbit": {"sizes_of_spin_moments_μB": {"Pu": {"from": 0.95, "to": 1.61}}, "net_spin_moment_μB_per_formula_unit": 1.87}, "without_it_on_the_same_k_points": {"sizes_of_spin_moments_μB": {"Pu": {"from": 1.01, "to": 1.76}}, "net_spin_moment_μB_per_formula_unit": 2.0}, "list_of_orders": [{"order": "the ground state's order (spins opposed in all of the Pu1–Pu3 pairs at 3.91 Å, none of the Pu2–Pu3 pairs at 3.93 Å, all of the Pu1–Pu2 pairs at 3.95 Å and none of the Pu2–Pu3 pairs at 6.17 Å)", "energy_meV_per_magnetic_atom": -4.8}, {"order": "spins opposed in all of the Pu1–Pu3 pairs at 3.91 Å, none of the Pu2–Pu3 pairs at 3.93 Å, all of the Pu1–Pu2 pairs at 3.95 Å and all of the Pu2–Pu3 pairs at 6.17 Å", "energy_meV_per_magnetic_atom": -4.7}, {"order": "spins opposed in half of the Pu1–Pu3 pairs at 3.91 Å, none of the Pu2–Pu3 pairs at 3.93 Å, half of the Pu1–Pu2 pairs at 3.95 Å and all of the Pu2–Pu3 pairs at 6.17 Å", "energy_meV_per_magnetic_atom": -2.3}, {"order": "parallel spins", "energy_meV_per_magnetic_atom": 0}]}, "structure": {"cell": {"a": 7.276, "b": 7.345, "c": 7.368, "alpha": 64.94, "beta": 64.62, "gamma": 64.95}, "sites": [["Rb", "2i", 0.3666, 0.3842, 0.3569], ["Mg", "1a", 0, 0, 0], ["Pu", "1b", 0, 0, 0.5], ["Pu", "1c", 0, 0.5, 0], ["Pu", "1d", 0.5, 0, 0], ["O", "2i", 0.0444, 0.0733, 0.6853], ["O", "2i", 0.055, 0.6625, 0.6954], ["O", "2i", 0.07, 0.6851, 0.0511], ["O", "2i", 0.302, 0.9363, 0.3528], ["O", "2i", 0.3212, 0.9484, 0.9248], ["O", "2i", 0.3316, 0.3183, 0.9347]], "relaxed_in": "r²SCAN+U (U = 1 eV on Pu)", "starting_structure": "a calculated one from the Alexandria database"}, "ground_state": {"method": "r²SCAN+U", "program": "dft", "energy_above_hull_meV_per_atom": 69}, "notes_on_the_results": {"notes": ["By their coarse meshes of k-points, the list's energies can be several meV off.", "The crystal's relaxation began in space group R-3m with 18 atoms in the primitive cell, and didn't keep that symmetry.", "The magnetic order is undecided, since the lowest states are too close to rank with confidence. One of them has opposed spins and no net moment, and the values are for another. Spins are opposed in all of the Pu1–Pu3 pairs at 3.91 Å and in none of the Pu2–Pu3 pairs at 3.93 Å.", "This is the lowest state found from 21 collinear starts. The list's distances and energies, per Pu, are from rougher runs with fewer k-points, on the structure relaxed from parallel spins. With the full k-points, and relaxed only where that promised a gain, this state lies 4.8 meV per Pu below parallel spins. Relaxing this order promised next to no gain, so its structure is the one to which the parallel start relaxed. The list leaves out further states, from −2.0 up.", "The electrons with a U may settle in several states, and this is the lowest that a search found in this cell. The orbitals with a U have less symmetry than the starting structure, and the atoms were free to follow. A run that starts from free atoms' orbitals, with high parallel spins, ends instead in a metal. That lies 3 meV per atom above the lowest state that a search of the orbitals finds, with both on a starting guess that a learned potential had relaxed and DFT hadn't."]}}